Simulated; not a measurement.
{"material": "amorphous Ge₂₅As₂₀In₁₄Se₄₁", "family": "infrared chalcogenide glasses", "design": {"base": "Se", "second": "As", "second_percent": 20, "third": "Ge", "third_percent": 25, "fourth": "In", "fourth_percent": 14}, "nominal_atomic_percent": {"As": 20.0, "Ge": 25.0, "In": 14.0, "Se": 41.0}, "method": "A learned potential (a NEP) cooled 6 melts of about 100 atoms (starting temperature 1200 K) at 0.7 K/ps, under 0.3 GPa, and another, PET-MAD, annealed them. r²SCAN+rVV10 then relaxed each glass's atoms and volume at 0 K. The melts were cooled under a load, which was chosen to bring six trial glasses near their measured densities. So fast a quench leaves more disorder than a real glass has, and the composition may really crystallise or unmix. The cells were relaxed in r²SCAN+rVV10 at one k-point, without spin, first by VASP and then more tightly by our DFT code, which moved a cell's atoms by up to 1.22 Å. The density, the neighbours, the spectrum and HSE06's levels are our DFT code's, of the cells as it left them. The moduli, the formation energy and any dielectric constant are VASP's, of the cells as VASP had left them. A cell counts as relaxed if no force is over 0.15 eV/Å. A learned potential proposes how the ions follow a strain or a field, and directions in which it slides are pinned. That can leave one cell's modulus a fifth too high. The moduli are Voigt's averages, an upper bound. Neighbours are counted within 0.4 Å of the sum of their covalent radii but not across four-membered rings, and their means are over the atoms. The mean bond length averages each kind of bond's median. The formation energy is from the elements' crystals and molecules, whose runs had their own cutoff and k-meshes, with no correction. The electrons' responses are plain r²SCAN's. The spectrum is our DFT code's, of independent electrons on a 2×2×2 mesh, with the empty bands raised by HSE06's shift. Tauc's line is fitted where α is 100,000 to 400,000 per cm. The index is at 1550 nm, from that spectrum alone. The index leaves out the defects' absorption, below the Tauc gap or under 0.25 eV in r²SCAN. From that cut up to the foot of the range of Tauc's fit, or to 0.2 eV above the cut if that is higher, ε₂ is capped by a curve of Tauc's form, (1 − cut/E)², which is scaled to meet the spectrum there, so that ε₂ falls to zero with no step. That shape is a choice. The index's standard error holds the cut and the cap still. A nearly gapless cell's index can be a fifth from the others'. In plain r²SCAN the mean gap of the cells is 0.60 eV at Γ, but 0.47 eV on the spectrum's mesh, so a gap at Γ can overstate a cell's band gap.", "check_against_measurements": {"summary": "Against measurements on chalcogenide films and glasses, this method's mean error, and its root-mean-square error in a change, were: density 3% low and 4% (32 cases, and 1 with no value); Young's modulus 14% low and 20% (32 cases); index 7% high and 11% (18 cases); dielectric constant κ 4% high and 24% (8 cases, and 2 with no value); Tauc gap 22% low and 29% (27 cases). Over amorphous materials of all sorts, they were 1% high and 2% for 50 bond lengths, and 1% high and 13% for 53 coordination numbers. Between like materials the Tauc gap did no better than predicting no change. There were too few cases to judge dielectric constant κ. No formation energy or thermal conductivity was compared. The check didn't have the cap on the spectrum, or our DFT code's relaxation, spectra and levels, so the errors with those are untested.", "properties": {"density": {"bar": "met", "least_change_taken_as_resolved": "10%"}, "Young's modulus": {"bar": "missed, with an error in a change of 20%, against a bar of 13% and 44% for predicting no change", "least_change_taken_as_resolved": "22%"}, "refractive index": {"bar": "missed, with an error in a change of 11%, against a bar of 3.5% and 22% for predicting no change", "least_change_taken_as_resolved": "13%"}, "mean bond length": {"bar": "missed, with an error in a change of 2.7% among films, against a bar of 2% and 22% for predicting no change", "least_change_taken_as_resolved": "4%"}, "mean coordination number": {"bar": "missed, with an error in a change of 13% (15% among films), against a bar of 10% and 69% for predicting no change", "least_change_taken_as_resolved": "17%"}}, "failed": {"Tauc gap, between like materials": "an error in a change of 29%, against a bar of 9% and 24% for predicting no change"}}, "density_g_per_cm3": {"mean": 5.132, "standard_error": 0.028, "cells": 6}, "youngs_modulus_gpa": null, "refractive_index": null, "static_dielectric_constant": {"mean": 19.607, "standard_error": 0.121, "cells": 3}, "tauc_gap_ev": {"mean": 0.856, "standard_error": 0.035, "cells": 6}, "mean_coordination": {"mean": 3.19, "standard_error": 0.018, "cells": 6}, "mean_bond_length_angstrom": {"mean": 2.538, "standard_error": 0.005, "cells": 6}, "formation_energy_ev_per_atom": {"mean": -0.205, "standard_error": 0.002, "cells": 6}, "reuss_lower_bound_on_youngs_modulus_gpa": null, "neighbours": {"As": {"As": {"number": 1.45, "median_distance_angstrom": 2.477}, "Ge": {"number": 1.125, "median_distance_angstrom": 2.49}, "In": {"number": 0.358, "median_distance_angstrom": 2.677}, "Se": {"number": 0.233, "median_distance_angstrom": 2.407}}, "Ge": {"As": {"number": 0.9, "median_distance_angstrom": 2.49}, "Ge": {"number": 0.733, "median_distance_angstrom": 2.533}, "In": {"number": 0.073, "median_distance_angstrom": 2.753}, "Se": {"number": 2.033, "median_distance_angstrom": 2.428}}, "In": {"As": {"number": 0.512, "median_distance_angstrom": 2.677}, "Ge": {"number": 0.131, "median_distance_angstrom": 2.753}, "Se": {"number": 3.488, "median_distance_angstrom": 2.679}}, "Se": {"As": {"number": 0.114, "median_distance_angstrom": 2.407}, "Ge": {"number": 1.24, "median_distance_angstrom": 2.428}, "In": {"number": 1.191, "median_distance_angstrom": 2.679}}}, "spectrum": {"note": "Near and below the gap it includes the defect states that so fast a quench leaves. There one cell's transition can dominate, and so coarse a mesh can exaggerate it. Points that those lowest transitions dominate are left out.", "photon_energy_ev": [0.9, 1.4, 1.9, 2.4, 2.9, 3.4, 3.9], "epsilon_2": [1.535, 4.234, 6.095, 8.278, 9.609, 10.915, 11.866]}, "each_cells_hse06_gap_between_levels_at_gamma_ev": [0.954, 0.712, 0.972, 0.49, 1.039, 0.994], "hse06_shift_of_the_spectrum_ev": 0.336, "each_cells_refractive_index": [3.522, 3.414, 3.502, null, 3.418, 3.471], "notes_on_the_results": {"why_null": "Values of refractive_index and each_cells_refractive_index that aren't known to be sound are left out. Values of youngs_modulus_gpa and reuss_lower_bound_on_youngs_modulus_gpa that aren't known to be sound are left out.", "remarks": ["Cell 4 gave no response to a field. As VASP had left it, its gap in r²SCAN is under 0.25 eV on the spectrum's finer mesh, which is too narrow for a finite field, and its response is left out.", "HSE06's highest filled and lowest empty levels at Γ may be a defect's.", "HSE06's shift is how much further apart it puts the six levels on each side of the gap, on average, than r²SCAN does.", "Tauc's line is fitted to the cells' mean r²SCAN spectrum of independent electrons, raised by HSE06's shift, where α is 100,000 to 400,000 cm⁻¹.", "The cells that have a spectrum have a mean density of 5.132 g/cm³."]}, "run_times": ["melt and quench on a learned NEP in LAMMPS, and an anneal on PET-MAD-S 1.6, 6 runs (100 atoms): 1,017 to 1,588 s each on 4 vCPUs (AMD EPYC).", "r²SCAN+rVV10 relaxation in our DFT code, 6 runs (100 atoms): 66 to 185 s each on 8 vCPUs (AMD EPYC).", "r²SCAN optical spectrum and HSE06 levels in our DFT code, 6 runs (100 atoms): 102 to 412 s each on 16 vCPUs (AMD EPYC)."]}